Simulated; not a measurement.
{"formula": "TiTa2V2B6", "space_group": "Cmmm", "property": "relaxed structure and formation energy", "method": {"name": "r²SCAN", "program": "dft", "known_error": "On alloys and other crystals with few anions or none in our tests, it missed measured formation enthalpies by 0.05 eV per atom and volumes by 1.5% on average. Its competing phases and elements may have used any of our builds. Put on one zero, their energies agreed within 0.13 meV per atom in nine of ten, but about one magnetic run in fifty ended in another state."}, "notes": ["A learned potential took the relaxation's first steps, and DFT finished it. No distortion of lower symmetry was looked for, except any that an order of spins or orbitals brings, so the crystal may be unstable against one.", "The values with spin–orbit coupling rest on a further run, with no atom moved. All the others leave it out.", "The hull is built from a list of measured and predicted phases of these elements, in the same method. Most of those were relaxed by a learned potential and then loosely by DFT, which in a few left the potential's cell as it was.", "In our tests the cohesive energies of 22 transition metals missed by 0.4 eV per atom on average, and a compound carries its elements' errors in proportion.", "The states at the Fermi level are averaged over about 0.1 eV.", "A label such as B1 counts that element's sites, in the structure's order.", "The formation energy is relative to ω-Ti (lower in r²SCAN than its usual form), bcc Ta, bcc V and α-rhombohedral B.", "Our list of phases has no other structure of this formula, so none was compared."], "values": {"formation_energy_eV_per_atom": -0.928, "energy_above_hull_meV_per_atom": 31, "cohesive_energy_eV_per_atom": 7.03, "band_gap_eV": 0.0, "states_at_fermi_level_per_eV_per_atom": 0.2, "unenhanced_sommerfeld_coefficient_mJ_per_K2_per_mol_of_atoms": 0.47, "density_g_per_cm3": 8.96, "volume_Å3_per_atom": 9.71, "magnetic_order": "none", "formation_energy_with_spin_orbit_eV_per_atom": -0.929, "band_gap_with_spin_orbit_eV": 0.0, "states_at_fermi_level_with_spin_orbit_per_eV_per_atom": 0.19, "dimensions_of_bonding": 3, "is_polar": false, "nearest_neighbours_Å": {"B–B": 1.76, "V–B": 2.25, "Ta–B": 2.34, "Ti–B": 2.37}, "neighbours": {"Ti": "12 B (8 at 2.37 and 4 at 2.41 Å), 4 V at 2.91 Å and 4 Ti (2 at 3.06 and 2 at 3.18 Å)", "Ta": "7 B (4 at 2.34 and 3 at 2.40 Å), 4 V at 2.81 Å and 6 Ta (2 at 3.01, 2 at 3.06 and 2 at 3.18 Å)", "V": "7 B (2 at 2.25, 4 at 2.30 and 1 at 2.52 Å), 4 Ta at 2.81 Å, 2 Ti at 2.91 Å and 4 V (2 at 3.06 and 2 at 3.18 Å)", "B1": "2 B at 1.84 Å (113° apart), 6 Ta (4 at 2.34 and 2 at 2.40 Å) and 1 V at 2.52 Å", "B2": "2 B at 1.79 Å (117° apart), 4 V at 2.30 Å, 1 Ta at 2.40 Å and 2 Ti at 2.41 Å", "B3": "3 B (1 at 1.76 and 2 at 1.79 Å), 2 V at 2.25 Å and 4 Ti at 2.37 Å"}, "lowest_mixture_of_other_formulas": [{"formula": "TaB", "space_group": "Cmcm", "share_of_atoms": 0.364, "formation_energy_eV_per_atom": -0.884, "structure_is_from": "the Materials Project"}, {"formula": "VB", "space_group": "Cmcm", "share_of_atoms": 0.364, "formation_energy_eV_per_atom": -0.917, "structure_is_from": "the Materials Project"}, {"formula": "TiB2", "space_group": "P6/mmm", "share_of_atoms": 0.273, "formation_energy_eV_per_atom": -1.115, "structure_is_from": "the Materials Project"}], "energy_above_that_mixture_meV_per_atom": 31}, "structure": {"cell": {"a": 3.056, "b": 22.009, "c": 3.177}, "sites": [["Ti", "2a", 0, 0, 0], ["Ta", "4j", 0, 0.1912, 0.5], ["V", "4i", 0, 0.3877, 0], ["B", "4i", 0, 0.2731, 0], ["B", "4j", 0, 0.0822, 0.5], ["B", "4j", 0, 0.4601, 0.5]], "relaxed_in": "r²SCAN", "before_relaxation": {"source": "a calculated one from the Open Quantum Materials Database", "space_group": "Cmmm", "cell": {"a": 3.061, "b": 22.085, "c": 3.184}, "sites": [["Ti", "2a", 0, 0, 0], ["Ta", "4j", 0, 0.191, 0.5], ["V", "4i", 0, 0.3879, 0], ["B", "4i", 0, 0.2729, 0], ["B", "4j", 0, 0.0819, 0.5], ["B", "4j", 0, 0.4601, 0.5]]}}, "notes_on_the_results": {"notes": ["No lower state came from starting with parallel spins."]}, "run_times": {"relaxation_and_ground_state": ["The learned potential PET-OMat, first guess at the structure, which DFT may not use (11 atoms): 10 s on 4 vCPUs (Intel Xeon).", "r²SCAN single point, 3 runs (11 atoms): from 10 s (100 k-points, spin-polarised) to 19 s (960 k-points) on 4 vCPUs (Intel Xeon), summing to 39 s.", "r²SCAN single point, 2 runs (11 atoms, 495 k-points, spin-polarised, light settings): 6 to 8 s each on 16 vCPUs.", "r²SCAN relaxation (11 atoms, 480 k-points, 6 steps): 10 s on 16 vCPUs (AMD EPYC).", "r²SCAN single point with band energies (11 atoms, 540 k-points, bands at 463 k-points): 11 s on 16 vCPUs (AMD EPYC).", "r²SCAN single point with density of states (11 atoms, 200 k-points, 1,600-point k-mesh for the density of states): 8 s on 16 vCPUs (AMD EPYC).", "r²SCAN+SOC single point with density of states (11 atoms, 200 k-points, 1,600-point k-mesh for the density of states): 15 s on 16 vCPUs (AMD EPYC).", "Together these used 19 vCPU-minutes."]}}